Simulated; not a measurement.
{"material": "Al0.75Sc0.25N with Ge on 6.25% of the cation sites and compensating vacancies on 2.08% of the cation sites, stress-free", "series": ["Wurtzites with 3 Ge on cation sites and 1 cation vacancy, in a cell of 48 formula units, stress-free: the host changes", "Al0.75Sc0.25N with 3 X on cation sites and 1 cation vacancy, in a cell of 48 formula units, stress-free: the element X changes", "Al0.75Sc0.25N with 3n Ge on cation sites and n cation vacancies, in a cell of 48 formula units, stress-free: the number n changes"], "method": "Plane-wave PAW DFT in our DFT code, with static nuclei, in a neutral periodic cell of 48 formula units, Al32Sc12Ge3N48. Structures were searched with the learned potential PET-MAD, which also proposed the steps, and relaxed on r²SCAN+rVV10's forces at the k-point (¼, ¼, ¼). Values in r²SCAN, PBEsol and LDA are each relaxed again in that functional, on its own lattice, and HSE06's are single points on the r²SCAN+rVV10 structures. Energies, gaps and charges are taken on four k-points that include Γ, after a search for lower electronic states, which also tries spin in the main method, and in the others if the gap is narrow. A gap is between the last filled and the first empty level there, a defect's included. The smooth cutoff is centred at 570 eV, or 510 eV in HSE06. The cell's size and c/a are free, and it keeps its hexagonal shape. The cations are in one fixed quasi-random arrangement. VASP 6.6.1 repeated the r²SCAN+rVV10 points at (¼, ¼, ¼) and 600 eV. Coordinations are Hoppe's effective ones, with their weighted bond lengths. The dopants' and vacancies' sites aren't searched again in the reversed state, so it can differ in energy. Uniform reversal is a climbing elastic band on which the columns of atoms along c are held in step. The atoms are otherwise free. A barrier is its top over the starting state. That top wasn't tested for a second unstable direction, so a lower way may lie beside it. The polarisation is half the charge that a reversal moves along c, by Berry phases. Those phases, and the images' and the reversed state's energies, are at (¼, ¼, ¼). The steepest slope is the field along c at which the band's own path would run downhill throughout. Nothing is relaxed in a field, so it only estimates the intrinsic coercive field. Real films switch by nuclei and moving walls, at lower fields. The free path holds no atoms, and its barrier depends on the cell's size. It was searched with PET-MAD, on which its way between the saddles rests. The other methods have only the saddle that is highest in the main one.", "known_errors": ["The checks against measurements give mean differences, for r²SCAN+rVV10 unless another method is named. Our marks were set beforehand. A value's is in brackets, and changes between compositions or stresses have to be within 50% of their size, with 80% going the right way.", "The polarisation, against the remanent one of AlScN, AlBN, AlYN, AlGdN, GaScN and ZnMgO films: 7% off on 15 values (mark 10%); the changes are 37% off; 6 of 6 go the right way. This met our marks.", "The steepest slope of a uniform reversal's energy against its polarisation, in stress-free cells, against alloy films' coercive fields: 4.0 times as large on 9 values (mark 50%). This missed our marks. In clamped AlScN it's 6 times. Films switch by nuclei and moving walls.", "That slope's relative changes, against those of coercive fields: the changes are 39% off; 12 of 14 go the right way. This met our marks.", "Barriers have no measured values. Other dopants weren't checked, nor the effects of vacancies.", "VASP's r²SCAN+rVV10 differs by 1% on 6 barriers (of 228 meV per formula unit on average).", "In undoped crystals, on 24 barriers (of 409 meV per formula unit on average), the differences from the RPA are 3% for r²SCAN+rVV10, 4% for r²SCAN, 8% for PBEsol, 4% for LDA and 2% for HSE06.", "The free path is searched twice, the second time harder, and the lower sound one is kept. ", "Our DFT code warns that the Berry phases' mesh is coarse, but 2×2×4 k-points changed 7 polarisations by 0.2% at most.", "Another quasi-random arrangement of the dopants changed 12 uniform barriers by 4% on average, and 19 meV per formula unit at most."], "starting_state": {"r²SCAN+rVV10": {"a_A": 3.224, "c_A": 5.014, "c_over_a": 1.555, "mean_u": 0.3926, "least_and_most_buckling_of_a_column_A": [0.04, 0.65], "volume_per_cation_site_A3": 22.57, "by_element": {"Al": {"coordination": 4.0, "bond_A": 1.898, "bader_charge_e": 2.5}, "Sc": {"coordination": 4.0, "bond_A": 2.078, "bader_charge_e": 1.89}, "Ge": {"coordination": 3.9, "bond_A": 1.876, "bader_charge_e": 2.05}, "N": {"coordination": 3.7, "bond_A": 1.925, "bader_charge_e": -2.26}}}, "gap_eV": {"r²SCAN+rVV10": 3.08, "HSE06": 3.87}}, "uniform_reversal": {"by the layered hexagonal structure": {"motion": "Each buckled layer flattens, and buckles the other way.", "barrier_meV_per_formula_unit": {"r²SCAN+rVV10": 138.3, "r²SCAN": 148.7, "PBEsol": 103.7, "LDA": 97.8, "HSE06": 137.6, "r²SCAN+rVV10 in VASP": 136.7}, "polarisation_uC_per_cm2": {"r²SCAN+rVV10": 116.1, "r²SCAN": 116.4, "PBEsol": 115.1, "LDA": 116.2}, "steepest_slope_as_a_field_there_and_back_MV_per_cm": {"r²SCAN+rVV10": [19.1, 19.1], "r²SCAN": [20.4, 20.5], "PBEsol": [15.1, 15.3], "LDA": [14.9, 14.9]}, "reversed_state's_energy_meV_per_formula_unit": {"r²SCAN+rVV10": 4.8, "r²SCAN": 5.0, "PBEsol": 4.1, "LDA": 3.9}, "r²SCAN+rVV10": {"anions'_mean_travel_against_the_cations_A": 1.086, "effective_charge_of_an_anion_over_that_travel_e": -3.01, "images": {"charge_switched_uC_per_cm2": [0.0, 7.0, 17.9, 34.4, 58.6, 92.4, 134.2, 161.2, 183.0, 202.5, 216.1, 225.3, 232.3], "energy_meV_per_formula_unit": [0.0, 8.9, 36.6, 78.7, 119.5, 137.1, 137.9, 131.8, 110.0, 72.6, 37.3, 13.8, 4.8], "largest_force_left_eV_per_A": 0.05}}, "top": {"r²SCAN+rVV10": {"a_A": 3.387, "c_A": 4.303, "c_over_a": 1.271, "mean_u": 0.5154, "least_and_most_buckling_of_a_column_A": [-0.09, -0.01], "volume_per_cation_site_A3": 21.37, "by_element": {"Al": {"coordination": 4.4, "bond_A": 1.954, "bader_charge_e": 2.51}, "Sc": {"coordination": 4.7, "bond_A": 2.099, "bader_charge_e": 1.89}, "Ge": {"coordination": 4.2, "bond_A": 1.916, "bader_charge_e": 2.11}, "N": {"coordination": 4.3, "bond_A": 1.98, "bader_charge_e": -2.28}}}, "gap_eV": {"r²SCAN+rVV10": 2.41, "HSE06": 3.28}}}}, "lowest_free_path_found": {"search": "PET-MAD relaxed 10 paths, towards 1 reversed state. The one that was kept, by its r²SCAN+rVV10 top, began as the route by the layered hexagonal structure, taken by single columns. It has 17 high summits in PET-MAD, of which r²SCAN+rVV10 refined 1.", "barrier_meV_per_formula_unit": {"r²SCAN+rVV10": 72.1, "r²SCAN": 72.3, "PBEsol": 66.9, "LDA": 66.7, "HSE06": 71.7, "r²SCAN+rVV10 in VASP": 72.2}, "r²SCAN+rVV10": {"barrier_eV_per_cell": 3.46, "barrier_over_the_lowest_uniform_one": 0.52, "columns_at_the_top": {"under a fifth of the way": 6, "on their way": 3, "over four fifths of the way": 15}}, "top": {"r²SCAN+rVV10": {"a_A": 3.258, "c_A": 4.909, "c_over_a": 1.507, "mean_u": 0.545, "least_and_most_buckling_of_a_column_A": [-0.58, 0.56], "volume_per_cation_site_A3": 22.56, "by_element": {"Al": {"coordination": 3.9, "bond_A": 1.897, "bader_charge_e": 2.5}, "Sc": {"coordination": 4.1, "bond_A": 2.088, "bader_charge_e": 1.9}, "Ge": {"coordination": 3.6, "bond_A": 1.877, "bader_charge_e": 2.04}, "N": {"coordination": 3.7, "bond_A": 1.925, "bader_charge_e": -2.27}}}, "gap_eV": {"r²SCAN+rVV10": 3.04, "HSE06": 3.89}}}, "changes": {"from": "AlN with Sc on 25% of the cation sites, stress-free", "the barrier to uniform reversal by the layered hexagonal structure, in meV per formula unit": {"r²SCAN+rVV10": 20.9, "r²SCAN": 21.9, "PBEsol": 18.3, "LDA": 18.0, "HSE06": 22.3, "methods_agree_on_the_sign": "yes"}, "the barrier on the lowest free path found, in meV per formula unit": {"r²SCAN+rVV10": -3.1, "r²SCAN": -0.9, "PBEsol": -4.5, "LDA": -6.7, "HSE06": -0.6, "methods_agree_on_the_sign": "too close to tell"}, "the polarisation that reverses by the layered hexagonal structure, in μC/cm²": {"r²SCAN+rVV10": -0.8, "r²SCAN": -0.9, "PBEsol": -0.5, "LDA": -0.4, "methods_agree_on_the_sign": "yes"}}, "r²SCAN+rVV10_structure_at_the_top_by_the_layered_hexagonal_structure": {"cell_A": [[10.16, 0.0, 0.0], [0.0, 11.732, 0.0], [0.0, 0.0, 8.605]], "fractional_positions": {"Al": "0.9966 0.0036 0.9646; 0.1552 0.2527 0.9708; 0.9977 0.1630 0.2188; 0.1614 0.4153 0.2129; 0.9961 0.0018 0.4720; 0.1556 0.2514 0.4660; 0.9964 0.1684 0.7181; 0.1592 0.4142 0.7195; 0.9969 0.4980 0.9643; 0.1576 0.9210 0.2226; 0.9999 0.4998 0.4700; 0.1609 0.7520 0.4718; 0.9948 0.6653 0.7132; 0.1590 0.9183 0.7140; 0.3264 0.1685 0.2223; 0.5058 0.2497 0.4553; 0.3326 0.4988 0.9789; 0.5051 0.7486 0.9612; 0.5038 0.9200 0.2213; 0.5055 0.7532 0.4733; 0.5069 0.9153 0.7161; 0.8344 0.2472 0.9700; 0.6700 0.1567 0.2261; 0.6736 0.9975 0.4702; 0.8329 0.2432 0.4671; 0.6684 0.1649 0.7153; 0.8354 0.7495 0.9565; 0.8426 0.9179 0.2231; 0.6635 0.4965 0.4429; 0.8375 0.7517 0.4784; 0.6756 0.6669 0.7113; 0.8377 0.9172 0.7135", "Sc": "0.1583 0.7520 0.9653; 0.3307 0.9998 0.9718; 0.5032 0.2606 0.0022; 0.3332 0.9991 0.4692; 0.3300 0.1740 0.7208; 0.5084 0.4163 0.7200; 0.3347 0.6698 0.2182; 0.3373 0.4870 0.4482; 0.3337 0.6648 0.7157; 0.6750 0.9972 0.9698; 0.8389 0.4097 0.2234; 0.6730 0.6763 0.2246", "Ge": "0.9999 0.6684 0.2206; 0.8335 0.4167 0.7124; 0.6647 0.5032 0.9932", "N": "0.9989 0.0033 0.2295; 0.1546 0.2508 0.2254; 0.9965 0.1643 0.4798; 0.1501 0.4107 0.4751; 0.9973 0.0040 0.7244; 0.1477 0.2560 0.7292; 0.9943 0.1660 0.9744; 0.1556 0.4165 0.9751; 0.0065 0.5107 0.2282; 0.1512 0.7567 0.2326; 0.9986 0.6632 0.4780; 0.1515 0.9135 0.4764; 0.9945 0.4998 0.7236; 0.1502 0.7542 0.7191; 0.9847 0.6569 0.9737; 0.1516 0.9233 0.9777; 0.3286 0.9964 0.2267; 0.5021 0.2185 0.2357; 0.3247 0.1798 0.4704; 0.5174 0.4097 0.4794; 0.3321 0.9886 0.7244; 0.5117 0.2425 0.7241; 0.3180 0.1772 0.9857; 0.5053 0.4351 0.9684; 0.3135 0.4986 0.2132; 0.5036 0.7636 0.2317; 0.3333 0.6773 0.4741; 0.5141 0.9147 0.4796; 0.3191 0.4907 0.7344; 0.5171 0.7520 0.7215; 0.3421 0.6682 0.9720; 0.5036 0.9065 0.9756; 0.6749 0.9930 0.2338; 0.8336 0.2344 0.2314; 0.6725 0.1616 0.4796; 0.8337 0.4144 0.4790; 0.6738 0.9988 0.7200; 0.8328 0.2543 0.7241; 0.6789 0.1701 0.9789; 0.8342 0.4135 0.9705; 0.6780 0.5052 0.2194; 0.8522 0.7575 0.2333; 0.6719 0.6640 0.4799; 0.8373 0.9151 0.4786; 0.6887 0.5076 0.7348; 0.8367 0.7519 0.7195; 0.6720 0.6688 0.9693; 0.8488 0.9072 0.9755"}}, "run_times": ["one route's r²SCAN+rVV10 relaxations and elastic bands in our DFT code, with starts and steps from PET-MAD (95 atoms): 857 s on 8 vCPUs (AMD EPYC).", "a search for paths with PET-MAD, and its r²SCAN+rVV10 saddles in our DFT code, 2 runs (95 atoms): 2,275 to 3,207 s each on 16 vCPUs (AMD EPYC).", "r²SCAN+rVV10 single points in our DFT code, with a search for lower electronic states and Bader charges (95 atoms): 250 s on 16 vCPUs (AMD EPYC).", "the phases, bands and saddle relaxed again in r²SCAN, in our DFT code, with steps from PET-MAD (95 atoms): 637 s on 8 vCPUs (AMD EPYC).", "r²SCAN single points in our DFT code, with a search for lower electronic states (95 atoms): 441 s on 16 vCPUs (Intel Xeon).", "the phases, bands and saddle relaxed again in PBEsol, in our DFT code, with steps from PET-MAD (95 atoms): 683 s on 8 vCPUs (AMD EPYC).", "PBEsol single points in our DFT code, with a search for lower electronic states (95 atoms): 48 s on 16 vCPUs (AMD EPYC).", "the phases, bands and saddle relaxed again in LDA, in our DFT code, with steps from PET-MAD (95 atoms): 642 s on 8 vCPUs (AMD EPYC).", "LDA single points in our DFT code, with a search for lower electronic states (95 atoms): 57 s on 16 vCPUs (AMD EPYC).", "HSE06 single points in our DFT code, with a search for lower electronic states (95 atoms): 33 s on one H200.", "r²SCAN+rVV10 single points in our DFT code, with a search for lower electronic states and Berry phases (95 atoms): 292 s on 16 vCPUs (AMD EPYC).", "r²SCAN single points in our DFT code, with a search for lower electronic states and Berry phases (95 atoms): 242 s on 16 vCPUs (AMD EPYC).", "PBEsol single points in our DFT code, with a search for lower electronic states and Berry phases (95 atoms): 80 s on 16 vCPUs (AMD EPYC).", "LDA single points in our DFT code, with a search for lower electronic states and Berry phases (95 atoms): 87 s on 16 vCPUs (AMD EPYC)."]}